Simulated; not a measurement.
{"title": "Diffusion of Rh through Ti₂N, by Ti vacancies", "series": ["Guests in Ti₂N, on the Ti site", "Rh in conducting nitrides, on a metal's site"], "method": "Plane-wave PAW DFT in our DFT code, in a neutral periodic cell of the ideal crystal, of fixed size, at 0 K, with no zero-point energy or spin–orbit coupling. The learned potential PET-MAD-S 1.6 proposed starting structures, and gives none of the values. r²SCAN relaxed them with quicker settings: a 2×2×2 k-mesh, a smearing of 0.2 eV, coarser grids, larger cores for a host's late metals, and plane waves that fade out around 390 eV. r²SCAN's energies are single points at those structures, on a 6×6×6 mesh (interpolated from a coarser one) with that cutoff at 510 eV and a search for lower electronic and magnetic states, and are extrapolated from a smearing of 0.1 eV to none. PBEsol, RPBE and optB86b-vdW gave single points on the coarse mesh, with spin only where r²SCAN has moments and with those structures stretched to each one's own lattice, and take r²SCAN's correction for the mesh. As a second code, VASP repeated r²SCAN's single points on the coarse mesh, at 600 eV and with its own PAW datasets, and takes the same correction. It's left out where its run seems to have lost the guest's moment, or didn't converge.", "search": "The potential found 14 forms and tried 45 paths between them. r²SCAN then made 13 relaxations, screened the saddles that could matter by single points, and made 6 climbing-image elastic bands, from bent starts. No saddle's vibrations were calculated. The search allows one vacancy, within 5.2 Å of the guest, and at most one host atom on a wrong site, so it leaves out clusters of vacancies. This is diffusion through the perfect lattice, while in a real film grain boundaries are often much faster.", "definitions": "The migration barrier is the highest saddle of the lowest path found on which the guest can travel without end, over the defect's lowest form. The pair has to travel as a whole, so the vacancy must also get round the guest, or leave it and come back. A binding energy is positive where the two attract. The activation energies are the highest saddle over the lone guest on its site, with and without the cost of making the vacancy, and hold at low temperature while few guests are paired. But where a vacancy costs less than the binding energy, most guests on these sites are paired in equilibrium, so the one with equilibrium vacancies counts from the pair, and equals the migration barrier. Clusters aren't allowed for. A guest that prefers another sort of site has to pay that difference too. A removed host atom goes to a reservoir at either of two limits. Each is where the host meets that pure element (hexagonal close-packed Ti; N₂ gas) or, if that comes first, where the other element's vacancies cost nothing. Each method has its own limits, which are named as in r²SCAN. These are outer bounds, which ignore antisites, the host's other compounds and any that the guest would form. A relaxation volume is by how much the defect would swell the crystal at a fixed shape (which the bulk modulus also assumes), and directions are on the conventional cell's three axes.", "known_errors": "Against measurements, the main method's activation energies with equilibrium vacancies, taken at a pure element's chemical potential or midway between the two and not at these records' narrower limits, were 51% off on average (2.25 eV, and at worst 101% too high, for Mo in MoSi₂) for 10 cases in TiC, ZrC, NbC, NiAl, MoSi₂, TiSi₂, CoSi₂ and TiN, and 9 were too high. That misses our mark for the values. The other functionals erred alike. The cell's size and the search's limits explain a part. The rest, which wasn't tested, is probably that real samples are off stoichiometry, and diffuse by clusters of defects or along boundaries. So diffusion in a real film may be many decades faster. The barrier wasn't checked apart from the other terms. In tests, a final mesh 1.6 times as dense moved 9 barriers by 0.01 eV on average (0.4% of their size, and 0.03 eV at most), and 21 vacancies' formation energies by 0.03 eV on average (1.4% of their size, and 0.13 eV at most). Cells of twice the size moved 14 barriers by 0.09 eV on average (3.0% of their size, and 0.39 eV at most), and 12 vacancies' formation energies by 0.07 eV on average (2.3% of their size, and 0.29 eV at most). VASP in our DFT code's place moved 7 barriers by 0.01 eV on average (0.3% of their size, and 0.02 eV at most), and 4 vacancies' formation energies by 0.01 eV on average (0.3% of their size, and 0.02 eV at most). The search can miss a lower path or form. Of 53 routes that a test searched again, twice as hard and with other potentials, 4 ended with a saddle or a resting form over 0.1 eV lower, and 2 with one that much higher, by up to 23% of the barrier. Binding energies are less sure in proportion. The denser mesh moved 7 of them by 0.03 eV on average (9% of their size, and 0.06 eV at most), and the larger cells moved 10 by 0.04 eV (10%, and 0.14 eV at most).", "host": {"name": "Ti₂N", "structure": "anti-rutile", "space_group": "P4_2/mnm (136)", "r²SCAN lattice constants, Å": [4.935, 4.935, 3.023], "r²SCAN bulk modulus, GPa": 217, "supercell": "96 sites, at least 11.57 Å from their images", "formation energy, eV per atom": {"r²SCAN": -1.47, "PBEsol": -1.47, "RPBE": -1.18, "optB86b-vdW": -1.45, "r²SCAN in VASP": -1.47}, "r²SCAN chemical potentials, in eV from the pure elements'": {"Ti-rich": {"Ti": 0.0, "N": -4.4}, "N-rich": {"Ti": -2.2, "N": 0.0}}}, "values": {"migration barrier, eV": {"r²SCAN": 2.33, "PBEsol": 2.3, "RPBE": 2.16, "optB86b-vdW": 2.21, "r²SCAN in VASP": 2.33}, "vacancy's formation energy, eV": {"against pure Ti": {"r²SCAN": 3.86, "PBEsol": 4.1, "RPBE": 3.46, "optB86b-vdW": 3.94, "r²SCAN in VASP": 3.86}, "Ti-rich": {"r²SCAN": 3.86, "PBEsol": 4.1, "RPBE": 3.46, "optB86b-vdW": 3.94, "r²SCAN in VASP": 3.86}, "N-rich": {"r²SCAN": 1.66, "PBEsol": 1.89, "RPBE": 1.69, "optB86b-vdW": 1.76, "r²SCAN in VASP": 1.65}}, "activation energy with equilibrium vacancies, eV": {"Ti-rich": {"r²SCAN": 5.62, "PBEsol": 5.85, "RPBE": 5.11, "optB86b-vdW": 5.62, "r²SCAN in VASP": 5.62}, "N-rich": {"r²SCAN": 3.42, "PBEsol": 3.64, "RPBE": 3.34, "optB86b-vdW": 3.44, "r²SCAN in VASP": 3.41}}, "binding energy of the lowest pair, eV": {"r²SCAN": 0.57, "PBEsol": 0.55, "RPBE": 0.52, "optB86b-vdW": 0.53, "r²SCAN in VASP": 0.57}, "activation energy at a fixed concentration of vacancies, eV": {"r²SCAN": 1.76, "PBEsol": 1.75, "RPBE": 1.65, "optB86b-vdW": 1.68, "r²SCAN in VASP": 1.76}, "r²SCAN binding energy of a pair 4.94 Å apart, partly with the quicker settings, eV": 0.09, "the path's highest hop that moves the guest": {"in which": "the guest moves 2.92 Å", "its top over the lowest pair, eV": {"r²SCAN": 2.04, "PBEsol": 2.21, "RPBE": 1.89, "optB86b-vdW": 2.03, "r²SCAN in VASP": 2.04}}, "directions": "That barrier is for travel in all three dimensions.", "agreement": "r²SCAN, PBEsol, RPBE and optB86b-vdW put the migration barrier from 2.16 to 2.33 eV, a spread of 7% of r²SCAN's value."}, "rates": {"about": "Each is log₁₀ of a rate in s⁻¹, as ν exp(−E/kT) with that functional's energy. ν is 5.4 THz, the frequency in a sine-shaped well of the limiting hop's r²SCAN height, length and mass. That leaves out the entropy and the number of equivalent hops, which can add two or more decades, and an error of 0.1 eV is 0.75 decades at 400 °C.", "one pair's passages over the highest saddle": {"100 °C": {"r²SCAN": -18.8, "PBEsol": -18.4, "RPBE": -16.5, "optB86b-vdW": -17.1}, "400 °C": {"r²SCAN": -4.7, "PBEsol": -4.5, "RPBE": -3.5, "optB86b-vdW": -3.8}, "800 °C": {"r²SCAN": 1.8, "PBEsol": 1.9, "RPBE": 2.6, "optB86b-vdW": 2.4}}}, "the lowest form, in r²SCAN": {"form": "The guest is on a site of Ti, 0.07 Å from its centre. Empty site: Ti (3.1 Å from the guest).", "guest's nearest atoms' distances, Å": {"N": [2.05, 2.12, 2.21]}, "guest's moment, μB": 0.0, "relaxation volume, Å³": -4.2, "atoms around the guest (x y z from it, Å)": "N -1.45 -1.45 -0.12; N 1.07 1.08 1.49; N 1.10 1.11 -1.55; Ti 1.99 2.00 -0.02; Ti -0.44 -2.43 1.42; Ti -2.44 -0.43 1.42; Ti -0.38 -2.35 -1.62; Ti -2.36 -0.37 -1.62; Ti 2.47 -0.45 1.46; Ti 2.40 -0.47 -1.58; Ti -0.46 2.48 1.46; Ti -0.48 2.40 -1.58; Ti 0.02 0.03 2.97"}, "the highest saddle, in r²SCAN": {"on a hop in which": "an atom of Ti moves 2.79 Å", "that atom's nearest atoms' distances, Å": {"N": [1.94, 2.28]}, "guest's nearest atoms' distances, Å": {"N": [2.06, 2.11, 2.25]}, "guest's moment, μB": 0.0, "relaxation volume, Å³": -3.5, "atoms around the guest (x y z from it, Å)": "N -1.42 -1.49 -0.10; N 1.10 1.06 1.46; N 1.25 1.03 -1.56; Ti -0.46 1.34 -2.43; Ti -2.39 -0.47 1.42; Ti 2.02 2.00 -0.08; Ti -0.32 -2.34 -1.62; Ti -0.38 -2.46 1.42; Ti -0.42 2.47 1.44; Ti 2.51 -0.47 1.45; Ti -2.43 -0.48 -1.60; Ti 0.06 0.01 2.96; Ti 2.49 -0.53 -1.59; Ti -2.82 1.99 -0.11"}, "path": {"about": "Energies here are r²SCAN's with the quicker settings, over form A, which is the lowest with the final ones. These hops can be repeated without end, and each round advances the guest by 2.47 Å along [0 1 0] on average.", "forms": {"A": {"energy, eV": 0.0, "form": "The guest is on a site of Ti, 0.07 Å from its centre. Empty site: Ti (3.1 Å from the guest)."}, "B": {"energy, eV": 0.28, "form": "The guest is on a site of Ti, 0.08 Å from its centre. Empty site: Ti (2.9 Å from the guest)."}, "C": {"energy, eV": 0.26, "form": "The guest is on a site of Ti, 0.15 Å from its centre. Empty site: Ti (2.9 Å from the guest)."}}, "hops": [{"from": "A", "to": "B", "in which": "an atom of Ti moves 2.79 Å", "top, eV": 2.29}, {"from": "B", "to": "C", "in which": "the guest moves 2.92 Å", "top, eV": 1.96}, {"from": "C", "to": "A", "in which": "an atom of Ti moves 2.77 Å", "top, eV": 2.19}]}, "run_times": ["r²SCAN relaxation of the perfect supercell, in our DFT code (96 atoms): 59 s on 16 vCPUs (AMD EPYC).", "r²SCAN single points at the full cutoff, on the fine mesh with a search for lower electronic states, and on the coarse mesh, in our DFT code, 2 runs (95 to 96 atoms): 547 to 1,086 s each on 16 vCPUs (AMD EPYC, Intel Xeon).", "single points in PBEsol, RPBE, optB86b-vdW, in our DFT code, 2 runs (95 to 96 atoms): 85 to 91 s each on 8 vCPUs (AMD EPYC).", "relaxations of a reference crystal or molecule in each functional, in our DFT code, 8 runs (1 to 6 atoms): 7 to 43 s each on 8 vCPUs (AMD EPYC).", "a search for forms and paths with the learned potential PET-MAD-S 1.6, which only proposes structures (95 atoms): 363 s on 8 vCPUs (AMD EPYC).", "a stretch of the search for the lowest path, which is many r²SCAN relaxations and elastic bands, in our DFT code (95 atoms): 132 s on one H100.", "r²SCAN single points at the full cutoff, on the fine mesh with a search for lower electronic states, and on the coarse mesh, in our DFT code, 6 runs (95 to 96 atoms): 30 to 38 s each on one H100.", "single points in PBEsol, RPBE, optB86b-vdW, in our DFT code, 2 runs (95 to 96 atoms): 10 to 27 s each on one H100.", "a search for single sites' forms with the learned potential PET-MAD-S 1.6, which only proposes structures, 2 runs (95 to 96 atoms): 80 to 418 s each on 4 vCPUs (AMD EPYC).", "r²SCAN relaxations of one site, in our DFT code, 2 runs (95 to 96 atoms): 192 to 261 s each on 8 vCPUs (AMD EPYC, AMD EPYC 9755)."]}